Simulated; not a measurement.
{"formula": "Ti9C2N4", "space_group": "P-3c1", "property": "plasma frequency and Fermi velocity", "method": {"name": "r²SCAN", "program": "The DFT code and BoltzTraP2 26.3.1", "known_error": "In our tests on 28 metals, its plasma frequencies missed the measured ones by 13% in the median and were mostly too high, most of all in the magnets Fe and FeSn, at 1.7 and 2.6 times the measured."}, "notes": ["BoltzTraP2 interpolated the bands from 1387 irreducible k-points. The sums over the Fermi surface are at 300 K, without spin–orbit coupling. The plasma frequency is Drude's, unscreened. All electrons are taken to have one mean free path λ, which isn't calculated. Correlations that make electrons heavier are left out."], "values": {"plasma_frequency_eV": 2.59, "rms_fermi_velocity_1e5_m_per_s": 2.04, "resistivity_times_mean_free_path_1e-16_ohm_m2": 16.3, "lowest_plasma_frequency_eV": 2.55, "highest_plasma_frequency_eV": 2.61, "resistivity_times_mean_free_path_along_best_axis_1e-16_ohm_m2": 15.8, "resistivity_times_mean_free_path_along_worst_axis_1e-16_ohm_m2": 17.4}, "structure": {"cell": {"a": 5.211, "c": 14.526}, "sites": [["Ti", "6f", 0.3257, 0, 0.25], ["Ti", "12g", 0.0112, 0.3493, 0.5839], ["C", "4c", 0, 0, 0.1584], ["N", "4d", "1/3", "2/3", 0.1735], ["N", "4d", "1/3", "2/3", 0.4927]], "relaxed_in": "r²SCAN", "starting_structure": "a calculated one from the Alexandria database"}, "ground_state": {"method": "r²SCAN", "program": "dft", "energy_above_hull_meV_per_atom": 104, "magnetic_order": "none"}, "notes_on_the_results": {"notes": ["The plasma frequency is 2.61 eV in the ab plane and 2.55 along c, with a root mean square of 2.59. On their own k-mesh, these sums have 0.71 states per eV and atom at the Fermi level.", "The resistivity times λ is 15.8 × 10⁻¹⁶ Ω m² in the ab plane and 17.4 along c, with a harmonic mean of 16.3."]}, "run_times": {"this_property": ["r²SCAN single point with band energies, 13 runs (30 atoms, 144 k-points): from 12 s (bands at 31 k-points) to 85 s (bands at 320 k-points) on 16 vCPUs (AMD EPYC), summing to 13 min.", "BoltzTraP2, band interpolation and Boltzmann transport, 5 runs (30 atoms): from 3 s (16 bands, 31 irreducible k-points) to 16 s (17 bands, 1,387 irreducible k-points) on 4 vCPUs (AMD EPYC), summing to 32 s.", "Together these used 3.4 vCPU-hours."]}}